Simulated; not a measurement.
{"formula": "Ba3Sc2WO9", "space_group": "P-3m1", "property": "Seebeck coefficient against doping and temperature", "of": {"carriers": "holes"}, "method": {"name": "Boltzmann equation at a constant relaxation time, on HSE06's bands with spin–orbit coupling, as our own script fitted them to its levels and r²SCAN's", "program": "The DFT code and BoltzTraP2 26.3.1", "known_error": "In our only tests with gaps over 1 eV in r²SCAN, on three oxides and TiCoSb, whose gaps reach 2.2 eV, it fell short of all 14 measured coefficients, typically by a third."}, "notes": ["BoltzTraP2 interpolated the bands from 81 k-points that symmetry leaves distinct, and misses further points near the edges by about 1 meV.", "Each mass is that of one parabolic band with as many holes and the same conductivity or Seebeck coefficient.", "The values without an axis are for grains of all orientations side by side.", "While one sign of carrier conducts, the coefficient depends on how the relaxation time changes with energy, and not on its length. The second set of values has scattering in proportion to the density of states, which in doped crystals missed measurements by more, nearly always falling short, and sometimes had the wrong sign.", "Doping only moves the Fermi level in the static crystal's bands, which is crude at 10²¹ per cm³. Phonon drag and polarons are left out, and whether the crystal can be so doped or so heated isn't calculated.", "The remaining notes are on the crystal's structure and ground state.", "The gap in r²SCAN is typically 20 to 30% too narrow, by our tests."], "caution": "Some of these results are doubtful; see the notes after them.", "values": {"net_doping_per_cm3": [1e+18, 1e+19, 1e+20, 1e+21], "seebeck_coefficient_microvolt_per_K": {"300 K": [677, 481, 299, 152], "600 K": [801, 603, 406, 217], "900 K": [843, 644, 446, 250]}, "seebeck_coefficient_with_scattering_by_density_of_states_microvolt_per_K": {"300 K": [519, 323, 145, 66], "600 K": [690, 492, 300, 152], "900 K": [784, 586, 390, 215]}, "seebeck_coefficient_by_axis_microvolt_per_K": {"a": {"300 K": [676, 480, 299, 155], "600 K": [804, 606, 409, 220], "900 K": [845, 647, 448, 252]}, "c": {"300 K": [683, 486, 298, 133], "600 K": [777, 579, 381, 189], "900 K": [822, 624, 426, 231]}}, "conductivity_over_relaxation_time_1e18_per_ohm_m_s": {"300 K": [0.013, 0.13, 1.3, 11], "600 K": [0.01, 0.1, 1.0, 9.8], "900 K": [0.0092, 0.092, 0.91, 8.8]}, "conductivity_over_relaxation_time_by_axis_1e18_per_ohm_m_s": {"a": {"300 K": [0.018, 0.17, 1.7, 15], "600 K": [0.014, 0.14, 1.4, 13], "900 K": [0.012, 0.12, 1.2, 12]}, "c": {"300 K": [0.0051, 0.051, 0.5, 4.4], "600 K": [0.0036, 0.036, 0.36, 3.2], "900 K": [0.0028, 0.028, 0.28, 2.6]}}, "fermi_level_below_the_valence_band_top_eV": {"300 K": [-0.12, -0.06, 0.0, 0.08], "600 K": [-0.33, -0.21, -0.09, 0.04], "900 K": [-0.56, -0.38, -0.2, -0.01]}, "conductivity_mass_in_electron_masses": {"300 K": [2.1, 2.1, 2.2, 2.5], "600 K": [2.7, 2.7, 2.7, 2.9], "900 K": [3.1, 3.1, 3.1, 3.2]}, "seebeck_mass_in_electron_masses": {"300 K": [4.1, 4.2, 4.7, 6.2], "600 K": [5.4, 5.4, 5.5, 5.5], "900 K": [5.0, 5.0, 5.0, 4.9]}, "highest_power_factor_over_relaxation_time_1e10_W_per_m_K2_s": {"300 K": 26, "600 K": 46, "900 K": 55}, "doping_at_that_power_factor_per_cm3": {"300 K": 1e+21, "600 K": 1e+21, "900 K": 1e+21}, "seebeck_coefficient_at_that_power_factor_microvolt_per_K": {"300 K": 152, "600 K": 217, "900 K": 250}, "gap_of_these_bands_eV": 3.79}, "structure": {"cell": {"a": 5.823, "c": 7.149}, "sites": [["Ba", "1a", 0, 0, 0], ["Ba", "2d", "1/3", "2/3", 0.3243], ["Sc", "2d", "1/3", "2/3", 0.8431], ["W", "1b", 0, 0, 0.5], ["O", "3e", 0.5, 0, 0], ["O", "6i", 0.157, 0.843, 0.6546]], "relaxed_in": "r²SCAN", "starting_structure": "a calculated one, made by putting other elements into a structure from the Materials Project or the Crystallography Open Database and relaxing it with the learned potential PET-OMat"}, "ground_state": {"method": "r²SCAN", "program": "dft", "energy_above_hull_meV_per_atom": 0, "magnetic_order": "none"}, "notes_on_the_results": {"notes": ["The bands are r²SCAN's, corrected by a fit to HSE06's own levels at 36 k-points. Near the edges the fit misses a point that is left out of it by about 2 meV, on average.", "The bands have a gap of 3.79 eV, against a gap of 2.83 eV in r²SCAN with spin–orbit coupling.", "Within 0.3 eV of their top, the valence bands have maxima at A (one valley), at A (one valley, 0.05 eV lower) and at A (one valley, 0.08 eV lower). Valleys with a barrier of under 15 meV between them count as one.", "The highest power factor is sought among the dopings of 10¹⁷ to 10²¹ per cm³ that give the coefficient the carriers' own sign, and leave the Fermi level within 0.5 eV of the gap. At 300, 600 and 900 K it is still rising at one of those limits."]}, "run_times": {"this_property": ["r²SCAN+SOC single point with band energies, 3 runs (15 atoms, 4×4×4 k-mesh): from 10 s (bands at 6 k-points) to 26 s (bands at 82 k-points) on 16 vCPUs (AMD EPYC), summing to 52 s.", "Gaussian-process model of a hybrid's correction to the bands, 3 runs: 1 to 2 s each on 4 vCPUs (AMD EPYC), summing to 4 s.", "HSE06+SOC single point with band energies, 2 runs (15 atoms, 18 k-points, light settings): 90 s (bands at 12 k-points) and 2.8 min (bands at 18 k-points) on 16 vCPUs (AMD EPYC).", "BoltzTraP2, band interpolation and Boltzmann transport (15 atoms, 12 bands, 81 irreducible k-points): 5 s on 4 vCPUs (AMD EPYC).", "BoltzTraP2, band interpolation and search for valleys (15 atoms, 12 bands, 81 irreducible k-points): 2 s on 4 vCPUs (AMD EPYC).", "Together these used 83 vCPU-minutes."]}}